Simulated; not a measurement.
{"formula": "Y2ScCrS6", "space_group": "P2_1/c", "property": "surface energy and band edges", "of": {"face": "(1 1 1)", "termination": "S, with 3 S at 0.22 Å beneath it as cut"}, "method": {"name": "r²SCAN on a slab, with HSE06 for the band edges that are marked so", "program": "dft", "known_error": "Magnets with a gap are untested, and on ten faces of other crystals ionisation energies were on average 0.8 eV too low in r²SCAN and 0.4 eV off in HSE06, and up to 1.7 and 1.1 too low."}, "notes": ["The slab was started in the crystal's magnetic order, and no other was tried at the face.", "The band edges are the crystal's own, and leave out the face's states in the gap.", "The moments are sizes, for each element's outermost atoms, however deep those lie. Each is within a sphere whose radius is about 0.4 of its atom's shortest bond, so a change in that bond at the face changes the value by that alone.", "The cut breaks 9.9 Y–S (2.71 to 3.34 Å), 3.3 Cr–S (2.42 Å) and 3.3 Sc–S (2.54 to 2.57 Å) bonds per nm², for the two new faces together.", "The slab's atoms weren't shaken in DFT, so any distortion that orders the orbitals at the face may have been missed. In our tests with a U on six faces whose ions have a choice of orbitals, shaking lowered two surface energies, by 12 and 23%.", "The slab is bare and stoichiometric. A learned potential (PET-OMat) chose its cut and starting positions, from which r²SCAN relaxed it, with its middle held. A reconstruction may have been missed.", "The remaining notes are on the crystal's structure and ground state.", "r²SCAN can choose the wrong magnetic order, or give one to a crystal that really has none."], "caution": "The crystal's structure or ground state is in some doubt; see the notes after the results.", "values": {"surface_energy_J_per_m2": 0.76, "ionisation_energy_eV": 6.32, "electron_affinity_eV": 4.83, "ionisation_energy_hse06_eV": 6.65, "electron_affinity_hse06_eV": 4.52, "gap_at_face_eV": 1.38, "filled_surface_states_above_valence_top_eV": 0.11, "tensile_surface_stress_averaged_over_directions_N_per_m": 0.8, "outer_atoms_move_out_from_slab_middle_A": {"S": 0.05}, "moment_within_spheres_of_topmost_atoms_μB": {"Cr": 2.64}, "their_moment_within_spheres_in_the_crystal_μB": {"Cr": 2.7}}, "structure": {"cell": {"a": 6.299, "b": 6.89, "c": 11.112, "beta": 123.37}, "sites": [["Y", "4e", 0.2931, 0.1009, 0.7538], ["Sc", "2a", 0, 0, 0], ["Cr", "2d", 0.5, 0, 0.5], ["S", "4e", 0.1251, 0.0384, 0.2591], ["S", "4e", 0.2491, 0.6801, 0.0642], ["S", "4e", 0.3929, 0.1928, 0.0634]], "relaxed_in": "r²SCAN", "starting_structure": "a calculated one from the Alexandria database", "slab": {"atoms": 240, "thickness_A": 19.9, "surface_cell": {"a": 15.5, "b": 16.61, "gamma": 71.0}}}, "ground_state": {"method": "r²SCAN", "program": "dft", "energy_above_hull_meV_per_atom": 18, "magnetic_order": "antiferromagnetic"}, "notes_on_the_results": {"notes": ["Another cut of this face gives 0.84 J/m².", "The remaining notes are on the crystal's structure and ground state.", "Without a U, the gap in r²SCAN of a compound with moments on an open d shell can be several times too narrow."]}, "run_times": {"this_property": ["The learned potential PET-OMat, first guess at the structure, which DFT may not use (40 atoms): 13 s on 4 vCPUs (AMD EPYC).", "The learned potential PET-OMat, screening and relaxations of candidate slabs, 5 runs: from 62 s (at most 96 atoms, 1 face) to 12 min (at most 200 atoms, 7 faces) on 16 vCPUs (AMD EPYC), summing to 22 min.", "r²SCAN relaxation in a fixed cell, 6 runs (spin-polarised, cell with vacuum): from 26 s (40 atoms, 6 k-points, 5 steps) to 3.4 min (120 atoms, 4 k-points, 5 steps) on 16 vCPUs, summing to 13 min.", "r²SCAN relaxation in a fixed cell, 2 runs (240 atoms, spin-polarised, cell with vacuum, 5 steps): 5.8 min (4 k-points) and 8.1 min (2 k-points) on 32 vCPUs.", "r²SCAN single point, 18 runs (spin-polarised): from 10 s (40 atoms, 18 k-points) to 7.6 min (160 atoms, 4 k-points, cell with vacuum) on 16 vCPUs, summing to 39 min.", "r²SCAN single point, 4 runs (spin-polarised, cell with vacuum): from 6.6 min (240 atoms, 4 k-points) to 17 min (120 atoms, 40 k-points) on 32 vCPUs (Intel Xeon), summing to 42 min.", "r²SCAN single point with band energies, 2 runs (240 atoms, 4 k-points, bands at 14 k-points, spin-polarised, cell with vacuum): 30 to 32 min each on 32 vCPUs (Intel Xeon).", "r²SCAN single point with band energies, 3 runs (spin-polarised): from 11 s (40 atoms, 12 k-points, bands at 1 k-point) to 5.4 min (80 atoms, 9 k-points, bands at 17 k-points, cell with vacuum) on 16 vCPUs, summing to 10 min.", "HSE06 single point with band energies (40 atoms, 12 k-points, bands at 3 k-points, spin-polarised): 3.5 min on 32 vCPUs (Intel Xeon).", "HSE06 single point, 3 runs (spin-polarised, cell with vacuum): from 3.3 min (40 atoms, 4 k-points) to 6.3 min (160 atoms, 1 k-point) on 16 vCPUs, summing to 14 min.", "HSE06 single point, out of memory (160 atoms, 2 k-points, spin-polarised, cell with vacuum): 13 s on 16 vCPUs (AMD EPYC).", "Together these used 91 vCPU-hours.", "These runs were for 6 cuts of its faces together."]}}